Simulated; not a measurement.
{"formula": "La3PtAg", "space_group": "C2/m", "property": "electric field gradients and quadrupole couplings", "method": {"name": "r²SCAN", "program": "dft", "known_error": "These runs use the DFT code's usual PAW data, as the ground state did."}, "notes": ["The gradients are for atoms at rest. Vzz is the tensor's principal value of largest size. A coupling is the size of eQVzz/h, for the isotope's tabulated quadrupole moment Q (Stone, IAEA, INDC(NDS)-0833, 2021). A site's number counts its element's sites in the structure's order.", "Spin–orbit coupling is left out, which can move the gradients at and beside Pt. In our tests it moved some heavy elements' by next to nothing, and Bi's in Bi₂Se₃ by over half.", "At La1, La2, La3 and Ag, a coarser mesh of k-points may change the gradient by up to a quarter, or by 0.04 × 10²¹ V/m² where it is small.", "We haven't compared a gradient at Pt with measurement, so the known error doesn't cover it.", "The gradients are those of the magnetic state, whose order, uneven filling of the orbitals or slight distortion can give a site a gradient or an asymmetry that the structure's symmetry forbids. Where it makes a site's atoms differ, the largest is given. An NQR line leaves out the hyperfine field of that order, which would split it."], "caution": "Some of these results are doubtful; see the notes after them.", "values": {"sites": {"La1": {"Vzz_1e21_V_per_m2": -10.5, "asymmetry": 0.95, "isotope": "139La", "quadrupole_coupling_size_MHz": 52.3, "highest_NQR_line_MHz": 10.1}, "La2": {"Vzz_1e21_V_per_m2": 6.07, "asymmetry": 0.8, "isotope": "139La", "quadrupole_coupling_size_MHz": 30.2, "highest_NQR_line_MHz": 6.04}, "La3": {"Vzz_1e21_V_per_m2": -5.63, "asymmetry": 0.7, "isotope": "139La", "quadrupole_coupling_size_MHz": 28.1, "highest_NQR_line_MHz": 5.7}, "Pt": {"Vzz_1e21_V_per_m2": -25.0, "asymmetry": 0.48, "Vzz_axis": "along c"}, "Ag": {"Vzz_1e21_V_per_m2": -10.9, "asymmetry": 0.59}}}, "structure": {"cell": {"a": 21.114, "b": 4.113, "c": 6.919, "beta": 97.46}, "sites": [["La", "4i", 0.0081, 0, 0.2504], ["La", "4i", 0.1732, 0, 0.0901], ["La", "4i", 0.3746, 0, 0.4152], ["Pt", "4i", 0.4232, 0, 0.991], ["Ag", "4i", 0.2365, 0, 0.6323]], "relaxed_in": "r²SCAN", "starting_structure": "a calculated one from the Alexandria database"}, "ground_state": {"method": "r²SCAN", "program": "dft", "energy_above_hull_meV_per_atom": 63, "magnetic_order": "ferromagnetic", "kind_of_order_is_decided_in_this_method": false}, "notes_on_the_results": {"notes": ["By Löwdin's projections in the DFT code, Pt's d orbitals hold 8.94 electrons, and dxy + dx²−y² − (dxz + dyz)/2 − dz² is −0.03, with z along the axis of Vzz. These counts move charge from anions to cations, so they compare only between sites with like neighbours, and to about 0.03 electron. A positive imbalance makes Vzz more positive, but uneven p orbitals, which aren't counted, often outweigh it.", "The gradient at Pt is what is left of large parts that cancel.", "Where the asymmetry is near 1, Vzz's sign and axis say little.", "The remaining notes are on the crystal's structure and ground state.", "The magnetic order is undecided, since the lowest states are too close to rank with confidence. DFT often gives a metal weak moments that the real one lacks, so this one's may not be real."]}, "run_times": {"this_property": ["r²SCAN single point with electric field gradients (10 atoms, 1,440 k-points, spin-polarised): 11 min on 16 vCPUs (Intel Xeon).", "r²SCAN single point with electric field gradients on a coarser k-mesh as a check (10 atoms, 768 k-points, spin-polarised): 5.0 min on 16 vCPUs (Intel Xeon).", "r²SCAN single point (10 atoms, 288 k-points, spin-polarised): 11 min on 16 vCPUs (AMD EPYC).", "Together these used 7.0 vCPU-hours."]}}